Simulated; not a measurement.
{"formula": "V4Ge2CN", "space_group": "P-3m1", "property": "plasma frequency and Fermi velocity", "method": {"name": "r²SCAN", "program": "The DFT code and BoltzTraP2 26.3.1", "known_error": "In our tests on 28 metals, its plasma frequencies missed the measured ones by 13% in the median and were mostly too high, most of all in the magnets Fe and FeSn, at 1.7 and 2.6 times the measured."}, "notes": ["BoltzTraP2 interpolated the bands from 288 irreducible k-points. The sums over the Fermi surface are at 300 K, without spin–orbit coupling. The plasma frequency is Drude's, unscreened. All electrons are taken to have one mean free path λ, which isn't calculated. Correlations that make electrons heavier are left out.", "These are the figures of the magnetic order that is given, and can change much with that order."], "caution": "The crystal's structure or ground state is in some doubt; see the notes after the results.", "structure": {"cell": {"a": 2.999, "c": 12.129}, "sites": [["V", "2d", "1/3", "2/3", 0.0875], ["V", "2d", "1/3", "2/3", 0.4147], ["Ge", "2d", "1/3", "2/3", 0.7499], ["C", "1a", 0, 0, 0], ["N", "1b", 0, 0, 0.5]], "relaxed_in": "r²SCAN", "starting_structure": "a calculated one, made by putting other elements into a structure from the Materials Project or the Crystallography Open Database and relaxing it with the learned potential PET-OMat"}, "values": {"plasma_frequency_eV": 3.91, "rms_fermi_velocity_1e5_m_per_s": 3.5, "resistivity_times_mean_free_path_1e-16_ohm_m2": 12.2, "lowest_plasma_frequency_eV": 2.77, "highest_plasma_frequency_eV": 4.37, "resistivity_times_mean_free_path_along_best_axis_1e-16_ohm_m2": 9.59, "resistivity_times_mean_free_path_along_worst_axis_1e-16_ohm_m2": 26.2}, "ground_state": {"method": "r²SCAN", "program": "dft", "energy_above_hull_meV_per_atom": 37, "magnetic_order": "antiferromagnetic"}, "notes_on_the_results": {"notes": ["The plasma frequency is 4.37 eV in the ab plane and 2.77 along c, with a root mean square of 3.91. On their own k-mesh, these sums have 0.56 states per eV and atom at the Fermi level.", "The resistivity times λ is 9.59 × 10⁻¹⁶ Ω m² in the ab plane and 26.2 along c, with a harmonic mean of 12.2.", "The remaining notes are on the crystal's structure and ground state.", "DFT often gives a metal weak moments that the real one lacks, so this one's may not be real."]}, "run_times": {"this_property": ["r²SCAN single point with band energies, 3 runs (8 atoms, 1,156 k-points, spin-polarised): from 23 s (bands at 101 k-points) to 30 s (bands at 320 k-points) on 16 vCPUs (AMD EPYC), summing to 82 s.", "BoltzTraP2, band interpolation and Boltzmann transport, 2 runs (8 atoms, 12 bands): 6 s (101 irreducible k-points) and 6 s (288 irreducible k-points) on 4 vCPUs (AMD EPYC).", "Together these used 23 vCPU-minutes."]}}